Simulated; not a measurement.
{"formula": "CrFe4Rh", "space_group": "F-43m", "property": "magnetic ground state among collinear orders", "method": {"name": "r²SCAN", "program": "dft", "known_error": "On metals of V to Ni other than oxides and halides in our tests, it told rightly whether a magnet has a net moment or is an antiferromagnet in 82 of 96, made strong magnets' net moments 14% too large on average, and gave moments to 13 of 22 that have no magnetic order. Its competing phases and elements may have used any of our builds. Put on one zero, their energies agreed within 0.13 meV per atom in nine of ten, but about one magnetic run in fifty ended in another state."}, "notes": ["The moments are spins alone, and a site's is that within a sphere whose radius is about 0.4 of its atom's shortest bond.", "Moments that are too large can reverse the polarisation's sign, as they do in iron.", "r²SCAN puts the magnetic metals Cr, Fe and Co too low in energy beside many of their compounds, so one that has been made can seem unstable, most of all where that element is among its competing phases.", "In our tests r²SCAN made most magnetic metals' net moments too large, a few by over half. A weak moment can be several times too large, and even a large one may not be real."], "caution": "Some of these results are doubtful; see the notes after them.", "values": {"magnetic_order": "ferrimagnetic", "kind_of_order_is_decided_in_this_method": true, "net_moment_μB_per_formula_unit": 7.66, "magnetisation_T": 1.17, "site_moments_μB": {"Cr": -3.44, "Fe": 2.75, "Rh": 0.69}, "spin_polarisation_at_fermi_level_percent": -42, "list_of_orders": [{"order": "the ground state's order (spins opposed in none of the Fe–Fe pairs at 2.39 Å, none at 2.41 Å and all of the Cr–Fe pairs at 2.81 Å)", "energy_meV_per_magnetic_atom": -204}, {"order": "parallel spins", "energy_meV_per_magnetic_atom": 0}, {"order": "spins opposed in none of the Fe–Fe pairs at 2.39 Å, 2/3 at 2.41 Å and half of the Cr–Fe pairs at 2.81 Å", "energy_meV_per_magnetic_atom": 23}]}, "structure": {"cell": {"a": 6.733}, "sites": [["Cr", "4a", 0, 0, 0], ["Fe", "16e", 0.6246, 0.6246, 0.6246], ["Rh", "4c", 0.25, 0.25, 0.25]], "relaxed_in": "r²SCAN", "starting_structure": "a calculated one from the Alexandria database"}, "ground_state": {"method": "r²SCAN", "program": "dft", "energy_above_hull_meV_per_atom": 134}, "notes_on_the_results": {"notes": ["By their coarse meshes of k-points, the list's energies can be several meV off.", "The polarisation is averaged over about 0.1 eV, and is negative since it favours the minority spin.", "Spins are parallel out to 2.38 Å, and opposed in all of the Cr–Fe pairs at 2.79 Å.", "This is the lowest state found from 11 collinear starts. The list's distances and energies, per Cr or Fe atom, are from rougher runs with fewer k-points, on the structure relaxed from parallel spins. With the two compared states relaxed and with the full k-points, this state lies 209 meV per Cr or Fe atom below parallel spins. The list leaves out further states, from +33 up."]}}